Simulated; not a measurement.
{"formula": "Ba(IO3)2·H2O", "space_group": "C2/c", "property": "relaxed structure and ground state", "method": {"name": "r²SCAN+rVV10", "program": "dft", "spin_orbit_shift_from": {"band gap": "r²SCAN+rVV10+SOC", "formation energy": "r²SCAN+rVV10+SOC"}, "in_general": "The crystal is relaxed with density functional theory in a plane-wave PAW code, using r²SCAN+rVV10, with spin. That is r²SCAN, a meta-GGA functional, with the nonlocal rVV10 term for dispersion forces. DFT starts from a learned potential's guess (PET-MAD or PET-OMat) where that lies near the starting structure, and from the starting structure too where the guess goes far. A few collinear magnetic orders are tried wherever a moment survives, and the relaxation keeps the starting symmetry unless such an order lowers it. All this is at 0 K, for perfectly ordered crystals, without zero-point energy, spin–orbit coupling or a Hubbard U."}, "structure": {"cell": {"a": 13.07, "b": 7.885, "c": 8.992, "beta": 131.3}, "sites": [["Ba", "4e", 0, 0.1376, 0.25], ["H", "8f", 0.0339, 0.2715, 0.8638], ["I", "8f", 0.1868, 0.4614, 0.6963], ["O", "4e", 0, 0.7984, 0.25], ["O", "8f", 0.0864, 0.3435, 0.0933], ["O", "8f", 0.1449, 0.0506, 0.6334], ["O", "8f", 0.1858, 0.4086, 0.4993]], "relaxed_in": "r²SCAN+rVV10", "starting_structure": "a measured one from the Crystallography Open Database", "before_relaxation": {"space_group": "C2/c", "cell": {"a": 13.169, "b": 7.987, "c": 9.048, "beta": 131.23}, "sites": [["Ba", "4e", 0, 0.1412, 0.25], ["H", "8f", 0.0321, 0.26, 0.8604], ["I", "8f", 0.1882, 0.4663, 0.6974], ["O", "4e", 0, 0.8015, 0.25], ["O", "8f", 0.0892, 0.343, 0.0969], ["O", "8f", 0.145, 0.0503, 0.6326], ["O", "8f", 0.1864, 0.4098, 0.5028]]}}, "values": {"volume_Å3_per_atom": 14.5, "density_g_per_cm3": 4.82, "formation_energy_eV_per_atom": -1.169, "cohesive_energy_eV_per_atom": 3.65, "band_gap_eV": 4.17, "least_direct_gap_eV": 4.22, "formation_energy_with_spin_orbit_eV_per_atom": -1.159, "band_gap_with_spin_orbit_eV": 4.13, "magnetic_order": "none"}, "measured": ["Measured at an unlisted temperature: a = 13.169 Å, b = 7.987 Å, c = 9.048 Å and β = 131.23° (Kellersohn et al., Acta Crystallographica B, 1992; COD 2100756). The relaxed volume is 2.7% smaller. In the measured cell, the relaxed fractional coordinates put every atom within 0.10 Å of its measured place."], "notes_on_the_results": {"notes": ["Relaxed Ba(IO₃)₂·H₂O: space group C2/c, 24 atoms in the primitive cell, 14.50 Å³ per atom, 4.82 g/cm³", "Neighbours: Ba has 11 O at 2.67 to 3.14 Å. H has 1 O at 0.97 Å, and faces 1 O at 1.78 Å (O–H···O 163°). I has 3 O (1 at 1.80, 1 at 1.81 and 1 at 1.83 Å) [IO₃ trigonal pyramid]. O1 has 2 H at 0.97 Å (111° apart) and 1 Ba at 2.67 Å. O2 has 1 H at 1.78 Å on another atom, 1 I at 1.83 Å and 1 Ba at 2.83 Å. O3 has 1 I at 1.80 Å and 2 Ba at 2.71 and 3.08 Å. O4 has 1 I at 1.81 Å and 2 Ba at 2.88 and 3.14 Å.", "Formation energy: −1.169 eV per atom, from bcc Ba (space group Im-3m), H₂ molecules, solid I₂ (space group Cmce) and O₂ molecules.", "Magnetism: no moments survive from a start with parallel spins.", "Band gap (r²SCAN+rVV10): 4.17 eV, indirect, from a point near k = (0, 0.43, 0) to the zone-boundary point k = (0.5, 0.5, 0). The least direct gap is 4.22 eV, at a point near k = (0.42, 0.46, 0). Here k is in the reciprocal axes of the conventional cell.", "Band gap in r²SCAN+rVV10, with spin–orbit coupling: 4.13 eV, against 4.17 eV without it. With it the least direct gap is 4.18 eV.", "In r²SCAN+rVV10 the coupling raises the formation energy by 0.010 eV per atom, to −1.159."]}, "run_times": {"this_calculation": ["r²SCAN+rVV10 single point, 2 runs (24 atoms): 6 s (5×5×5 k-mesh) and 8 s (3×3×3 k-mesh, spin-polarised) on 16 vCPUs.", "r²SCAN+rVV10 single point (24 atoms, 24 k-points): 5 s on 4 vCPUs (AMD EPYC).", "r²SCAN+rVV10 relaxation (24 atoms, 3×3×3 k-mesh, 8 steps): 9 s on 16 vCPUs (Intel Xeon).", "r²SCAN+rVV10 single point with band energies, 3 runs (24 atoms, 3×3×3 k-mesh): from 4 s (bands at 15 k-points) to 10 s (bands at 70 k-points) on 16 vCPUs (AMD EPYC), summing to 20 s.", "r²SCAN+rVV10+SOC single point with band energies (24 atoms, 24 k-points, bands at 13 k-points): 10 s on 16 vCPUs (AMD EPYC).", "Together these used 14 vCPU-minutes."]}}